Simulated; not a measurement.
{"formula": "BaRhBiSb", "space_group": "P4/nmm", "property": "Bader charges", "method": {"name": "r²SCAN+rVV10, with Bader's analysis of the density", "program": "our DFT code", "known_error": "In our tests on over 100 crystals, our DFT code's and VASP's mean charges of an element differed by 0.01 e in the median, and by about 0.3 e at most, in perchlorates, where our DFT code's match a calculation with all the electrons."}, "notes": ["A Bader charge is not an oxidation state: in a salt it's usually smaller, and in an alloy it also counts how the atoms share the space.", "Our own script averages the atoms' charges, and gives any maximum of the density on a bond between two like atoms of a non-metal or metalloid to those atoms.", "Electrons between the atoms, as in an electride, count as an atom's unless the density has a maximum there.", "The values leave out spin–orbit coupling."], "caution": "The crystal's structure or ground state is in some doubt; see the notes after the results.", "values": {"mean_charges_e": {"Ba": 1.26, "Rh": -0.58, "Bi": -0.55, "Sb": -0.14}, "mean_basin_volumes_Å3": {"Ba": 28.3, "Rh": 21.3, "Bi": 39.4, "Sb": 30.0}}, "structure": {"origin_choice": 2, "cell": {"a": 4.519, "c": 11.642}, "sites": [["Ba", "2c", 0.25, 0.25, 0.2527], ["Rh", "2a", 0.75, 0.25, 0], ["Bi", "2b", 0.75, 0.25, 0.5], ["Sb", "2c", 0.25, 0.25, 0.8866]], "relaxed_in": "r²SCAN+rVV10", "starting_structure": "a calculated one from the Alexandria database"}, "ground_state": {"method": "r²SCAN+rVV10", "program": "our DFT code", "energy_above_hull_meV_per_atom": 58, "magnetic_order": "ferromagnetic", "kind_of_order_is_decided_in_this_method": false}, "notes_on_the_results": {"notes": ["The remaining notes are on the crystal's structure and ground state.", "The magnetic order is undecided, since the lowest states are too close to rank with confidence. DFT often gives a metal weak moments that the real one lacks, so this one's may not be real."]}, "run_times": {"this_property": ["Our DFT code, r²SCAN+rVV10 single point with Bader charges (8 atoms, 512 k-points, spin-polarised): 94 s on 16 vCPUs (Intel Xeon)."]}}